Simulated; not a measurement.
{"formula": "TiPt", "space_group": "Pmma", "property": "lattice thermal conductivity", "of": {"temperature_K": 300}, "method": {"name": "harmonic phonons by finite displacements in r²SCAN", "program": "Our DFT code for the forces and phonopy 4.13 for the interpolation, with our own scripts for the force constants and sums", "known_error": "In our tests of r²SCAN, 11 of 136 crystals with a measured structure had an imaginary mode, and in 7 crystals whose lowest mode was at 20i to 73i cm⁻¹, VASP's lay within 9 cm⁻¹ of it."}, "notes": ["The electrons are smeared by 0.15 eV, which weakens any anomaly that comes from the Fermi surface.", "The k-points can move a metal's low modes far: in our tests a denser mesh raised one by half in one metal, and made a large imaginary one real in another.", "The spectrum is that of this magnetic state, and weak moments that the real metal lacks could hide an instability.", "Wavevectors q are in the reciprocal axes of the conventional cell.", "The values leave out spin–orbit coupling.", "The remaining notes are on the crystal's structure and ground state.", "A real form can lie above another if it is made at high pressure or temperature. DFT can also misrank two forms, as r²SCAN puts rutile above anatase, and hcp Co above bcc."], "caution": "Some of these results are doubtful; see the notes after them.", "structure": {"cell": {"a": 4.594, "b": 2.774, "c": 4.854}, "sites": [["Ti", "2e", 0.25, 0, 0.1992], ["Pt", "2f", 0.25, 0.5, 0.687]], "relaxed_in": "r²SCAN", "starting_structure": "a calculated one from the Materials Project"}, "values": {"conductivity_W_per_m_K": null}, "ground_state": {"method": "r²SCAN", "program": "our DFT code", "energy_above_hull_meV_per_atom": 7, "magnetic_order": "antiferromagnetic", "kind_of_order_is_decided_in_this_method": false}, "notes_on_the_results": {"notes": ["No conductivity was calculated, since the Boltzmann equation needs every phonon to be real.", "The imaginary modes weren't calculated again with more k-points, although too few can make one where the bands are steep.", "There are imaginary modes at 1 of the 12 wavevectors that were calculated. The lowest calculated mode is 45i cm⁻¹ at q = (0, 0, 1/2). It has 52% of its kinetic energy on Pt and 48% on Ti, and moves the atoms mostly along b. Ti moves furthest. So in r²SCAN the crystal would distort at 0 K, but that functional can invent such a mode in a magnetic metal. In our test it gave a stable ferromagnet (hcp Co) a mode of about 250i cm⁻¹ in two codes, where PBEsol has a real one at 266 cm⁻¹.", "The remaining notes are on the crystal's structure and ground state.", "The crystal lies 7 meV per atom above another structure of this formula, one built by analogy in space group P2_1/m.", "The magnetic order is undecided, since the lowest states are too close to rank with confidence. DFT often gives a metal weak moments that the real one lacks, so this one's may not be real."]}, "run_times": {"this_property": ["Our DFT code, r²SCAN single point, 30 runs (spin-polarised): from 20 s (8 atoms, 1,152 k-points) to 1.9 h (32 atoms, 288 k-points) on 16 vCPUs, summing to 9.5 h.", "phonopy, phonon spectrum and thermal properties from given force constants (4 atoms): 1 s on 4 vCPUs (AMD EPYC).", "phonopy, phonon density of states from given force constants (4 atoms): 1 s on 4 vCPUs (AMD EPYC).", "Together these used 152 vCPU-hours."]}}